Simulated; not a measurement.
{"formula": "MnAuAl2", "space_group": "P4/mmm", "property": "optical response and colour of a metal", "method": {"name": "r²SCAN", "program": "dft", "known_error": "In our tests on 21 metals, its reflectance near 633 nm missed the measured one by 4 percentage points in the median, but by 19 to 28 in copper, TiN and AuAl₂, and in an earlier test by 38 in VN."}, "notes": ["The spectrum is that of independent particles, without local fields or spin–orbit coupling. The free electrons' damping isn't calculated, but taken as 0.1 eV. The transitions between bands are smeared by 0.1 eV, and their lifetimes, which would smooth peaks and dips, are left out.", "A reflectance is a flat surface's at normal incidence, and the colour is that of its mirror reflection in daylight. They and ε are means over polarisations. The film is free-standing and has that mean ε, and the sunlight is AM1.5G. The sphere is far smaller than the wavelength, and a value for a range is a mean over photon energy.", "r²SCAN puts the filled d bands of Au too high, so any transitions from them begin too low, in a true metal by some tenths of an eV. These are the figures of the magnetic order that is given, and can change much with that order. The plasma energy and colour can be far off if the moments are false.", "The lowest plasmon is taken as the first energy at which ε₁ rises through zero with an ε₂ under 2, or under 5 if that zero is sharp. The strongest peak of energy loss can lie far higher. Over 8 eV ε₁ often grazes zero, so the plasmon can be many eV wide, and another zero could have counted. Its energy hasn't been tested against measurement.", "The remaining notes are on the crystal's structure and ground state.", "r²SCAN can give a metal moments that are too large, or that the real one lacks, and can choose the wrong order."], "caution": "The crystal's structure or ground state is in some doubt; see the notes after the results.", "values": {"unscreened_plasma_energy_of_free_electrons_eV": 4.66, "least_unscreened_plasma_energy_over_polarisations_eV": 4.43, "polarisation_of_plasmon_and_onset": "along c", "lowest_plasmon_eV": 17.15, "interband_onset_eV": null, "reflectance_percent": {"450 nm": 59, "550 nm": 59, "633 nm": 62, "650 nm": 62}, "permittivity_at_633_nm": {"ε1": -5.2, "ε2": 25}, "interband_ε2": {"0.5 eV": 65, "0.75 eV": 58, "1 eV": 52, "1.25 eV": 39, "1.5 eV": 29, "2 eV": 24, "3 eV": 14, "5 eV": 8.5}, "plasmonic_quality_−ε1/ε2_at_633_nm": 0.21, "colour_CIELAB": {"L*": 82, "a*": 2, "b*": 1, "C*": 2}, "sunlight_absorbed_by_an_opaque_piece_percent": 36, "daylight_through_a_10_nm_film_percent": 20, "width_of_hyperbolic_range_eV": 0.0, "absorption_of_a_small_sphere_in_water_um2_per_um3": {"400 to 700 nm": 14, "700 to 1350 nm": 4.2}, "mean_interband_ε2_from_800_to_2500_nm": 47}, "structure": {"cell": {"a": 2.869, "c": 7.25}, "sites": [["Mn", "1a", 0, 0, 0], ["Au", "1b", 0, 0, 0.5], ["Al", "2h", 0.5, 0.5, 0.2344]], "relaxed_in": "r²SCAN", "starting_structure": "a calculated one from the Alexandria database"}, "ground_state": {"method": "r²SCAN", "program": "dft", "energy_above_hull_meV_per_atom": 118, "magnetic_order": "antiferromagnetic"}, "notes_on_the_results": {"notes": ["The free electrons' plasma energy is 4.66 eV (4.4 across c and 5.1 along c). The plasmon is given for light polarised along c, where the crystal conducts best. That polarisation's ε₁ first rises through zero at 1.77 eV, but with an ε₂ of 26 that is too damped to count as a plasmon. The lowest zero that is sharp, or has little loss, is the plasmon at 17.15 eV.", "Up to 8 eV, the mean ε₂ of the transitions between bands has a local peak of 66 at 0.5 eV. For light polarised along c, the ε₂ of the transitions between bands is already over 1 at 0.3 eV, the lowest energy that is looked at, so no onset is given. A clear window, in which it stays under 1 just above the plasmon, is looked for only where the plasmon lies under 5 eV.", "The absorption of a small sphere of it in water has no strong, clear peak between 0.5 and 5 eV, but rises to 61 μm² per μm³ by 5 eV. The sphere's plasmon needs ε₁ near −3.5 and a small ε₂.", "From 1.78 eV to 1.88 eV, ε₁ is negative for one polarisation and positive for another. But to count as hyperbolic it has to be larger in size than ε₂ in both, and no such range is 0.05 eV wide. Within that stretch it comes nearest at 1.84 eV, where ε is −6.3 + 25i across c and 0.57 + 28i along c.", "The remaining notes are on the crystal's structure and ground state.", "The crystal's relaxation moved far from the starting structure."]}, "run_times": {"this_property": ["r²SCAN single point with independent-particle optics (8 atoms, 1,734 k-points, 867-point k-mesh for the optics, 88 bands, k·p interpolation between the k-points, spin-polarised): 42 s on 16 vCPUs (AMD EPYC)."]}}